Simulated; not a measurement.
{"subject": "Segregation of Zn in place of Si to the (131) twin boundary of TiSi2 (C54)", "series": ["Guests in place of Si at the (131) twin boundary of TiSi2 (C54), in which the guest changes", "Zn in place of Si at the grain boundaries of TiSi2 (C54), in which the boundary changes"], "method": "Plane-wave PAW r²SCAN, at a cutoff of 360 eV, with no spin–orbit coupling, zero-point energy or entropy. The periodic cell has 144 sites and one guest for every 0.73 nm² of the boundary, 8.3 Å from its images. Its size is fixed, and its second boundary, whose atoms are held, is 13.7 Å away. The learned potential PET-MAD proposed forms at the boundary from 75 starts. r²SCAN relaxed 8 of those forms, mostly the likeliest to be lowest. The perfect crystal, in a cell of 96 sites, was searched likewise. Throughout, the perfect crystal included, the guest replaces one Si atom. It may prefer another sort of site, which isn't compared here. A guest beside a vacancy wasn't tried, and a large one may lie lower there. Relaxations ran to 0.015 eV/Å, looser than the program's default, on 5 k-points with a Gaussian smearing of 0.25 eV. Each energy is a single point on 27 k-points, at a smearing of 0.15 eV, with a search for lower electronic states, extrapolated to no smearing. In those the program solves a few k-points and interpolates to the rest, which isn't its default, and the search's trials take a coarser mesh. The other cells' meshes are about as dense. The other methods are such single points on r²SCAN's lowest structures, scaled to their own volume of TiSi2: PBEsol (330 eV, lengths × 0.996) and RPBE (330 eV, lengths × 1.0114). Neighbours are an element's atoms up to 1.25 times as far as its nearest. A segregation energy is a form's energy less that of the guest's lowest form in the perfect crystal, so a negative one means that the boundary binds it. Whether the guest would dissolve or precipitate isn't tested.", "known_errors": "In our tests on 6 cases in conducting compounds, twice the area moved the lowest segregation energy by 0.03 eV on average (3% of the mean size, and at most 0.05 eV), and the change in the work of separation by 0.02 eV on average (2% of the mean size, and at most 0.03 eV). Harder searches on other potentials found a form over 0.05 eV lower, in the bulk or at the boundary, in 1 of 20 random cases, and on the faces in 1 of 20. The wider cells were of NiAl, RuAl and TiN, the searches were in those, ZrN and TaN, and neither had a silicide or an antisite.", "lab_check": "Too few measurements could be compared to pass or fail our segregation energies in conducting compounds. Against the only one, a loosely measured free energy in NiAl, r²SCAN bound the guest too strongly, by 438% of the measured size.", "clean_boundary": {"method": "r²SCAN", "crystal": "C54", "disorientation_deg": 66.71, "energy_J_m2": 0.543, "excess_volume_A": -0.03, "work_of_separation_J_m2": 3.09, "roomiest_hole_radius_A": 1.89, "roomiest_hole_radius_in_the_bulk_A": 1.74, "repeat_in_coincidence_cells": 1, "found_by": "A search of 1,175 trials on interatomic potentials, ranked by the learned PET-MAD, varied the grains' slide, the boundary's number of atoms and its repeat, at the crystal's composition. r²SCAN relaxed the lowest candidates, and this is the lowest of those that ended soundly, or the simplest that ties with it."}, "in_the_perfect_crystal": [{"form": "in place of Si", "r²SCAN": {"site_without_the_guest": {"neighbours": "5 Si at a mean 2.66 Å and 5 Ti at a mean 2.67 Å", "Voronoi_volume_A3": 13.9}, "guest_to_neighbours_A": {"Si": [2.53, 2.53, 2.69, 2.71, 2.72, 3.15, 3.15, 3.16], "Ti": [2.61, 2.61, 2.79, 2.79, 2.81]}, "guest_Voronoi_volume_A3": 14.1, "largest_move_of_the_host_A": 0.07, "guest_Bader_charge_e": -0.19}}], "at_the_boundary": [{"form": "in place of Si, 1.5 Å from the plane", "such_places_per_nm2": 2.74, "r²SCAN": {"site_without_the_guest": {"neighbours": "5 Si at a mean 2.77 Å and 5 Ti at a mean 2.58 Å", "Voronoi_volume_A3": 14.0}, "guest_to_neighbours_A": {"Si": [2.48, 2.59, 2.78, 2.82, 2.89, 3.04, 3.06], "Ti": [2.54, 2.56, 2.6, 2.64, 2.82]}, "guest_Voronoi_volume_A3": 14.0, "largest_move_of_the_host_A": 0.13, "guest_Bader_charge_e": -0.3, "segregation_energy_eV": -0.57}}, {"form": "in place of Si, 0.5 Å from the plane", "such_places_per_nm2": 2.74, "r²SCAN": {"site_without_the_guest": {"neighbours": "6 Si at a mean 2.68 Å and 4 Ti at a mean 2.67 Å", "Voronoi_volume_A3": 14.1}, "guest_to_neighbours_A": {"Si": [2.49, 2.54, 2.58, 2.62, 2.86, 2.89, 3.08], "Ti": [2.65, 2.71, 2.76, 2.77]}, "guest_Voronoi_volume_A3": 14.3, "largest_move_of_the_host_A": 0.08, "guest_Bader_charge_e": -0.11, "segregation_energy_eV": -0.54}}, {"form": "in place of Si, 0.9 Å from the plane (the roomiest site)", "such_places_per_nm2": 2.74, "r²SCAN": {"site_without_the_guest": {"neighbours": "5 Si at a mean 2.64 Å and 4 Ti at a mean 2.63 Å", "Voronoi_volume_A3": 14.2}, "guest_to_neighbours_A": {"Si": [2.47, 2.48, 2.49, 2.79, 2.84, 3.08, 3.09], "Ti": [2.61, 2.67, 2.72, 2.95, 3.14]}, "guest_Voronoi_volume_A3": 14.4, "largest_move_of_the_host_A": 0.12, "guest_Bader_charge_e": -0.14, "segregation_energy_eV": -0.48}}, {"form": "in place of Si, 0.4 Å from the plane", "such_places_per_nm2": 2.74, "r²SCAN": {"site_without_the_guest": {"neighbours": "5 Si at a mean 2.80 Å and 6 Ti at a mean 2.63 Å", "Voronoi_volume_A3": 14.1}, "guest_to_neighbours_A": {"Si": [2.52, 2.65, 2.67, 2.88, 3.09, 3.09], "Ti": [2.58, 2.61, 2.66, 2.72, 2.72, 2.76]}, "guest_Voronoi_volume_A3": 14.2, "largest_move_of_the_host_A": 0.1, "guest_Bader_charge_e": -0.33, "segregation_energy_eV": -0.46}}, {"form": "in place of Si, 1.4 Å from the plane", "such_places_per_nm2": 2.74, "r²SCAN": {"site_without_the_guest": {"neighbours": "6 Si at a mean 2.67 Å and 4 Ti at a mean 2.64 Å", "Voronoi_volume_A3": 13.8}, "guest_to_neighbours_A": {"Si": [2.46, 2.51, 2.53, 2.68, 2.83, 2.98, 3.02], "Ti": [2.69, 2.7, 2.77, 2.79]}, "guest_Voronoi_volume_A3": 14.3, "largest_move_of_the_host_A": 0.16, "guest_Bader_charge_e": -0.1, "segregation_energy_eV": -0.4}}, {"form": "in place of Si, 2.7 Å from the plane", "such_places_per_nm2": 2.74, "r²SCAN": {"site_without_the_guest": {"neighbours": "6 Si at a mean 2.72 Å and 5 Ti at a mean 2.68 Å", "Voronoi_volume_A3": 13.8}, "guest_to_neighbours_A": {"Si": [2.52, 2.55, 2.62, 2.69, 2.71, 3.03, 3.13, 3.13], "Ti": [2.61, 2.65, 2.78, 2.79, 2.82]}, "guest_Voronoi_volume_A3": 14.0, "largest_move_of_the_host_A": 0.09, "guest_Bader_charge_e": -0.16, "segregation_energy_eV": -0.29}}, {"form": "in place of Si, 1.9 Å from the plane (the tightest site)", "such_places_per_nm2": 2.74, "r²SCAN": {"site_without_the_guest": {"neighbours": "6 Si at a mean 2.69 Å and 5 Ti at a mean 2.66 Å", "Voronoi_volume_A3": 13.6}, "guest_to_neighbours_A": {"Si": [2.43, 2.55, 2.6, 2.71, 2.75, 3.0], "Ti": [2.56, 2.59, 2.73, 2.81, 2.84]}, "guest_Voronoi_volume_A3": 13.9, "largest_move_of_the_host_A": 0.1, "guest_Bader_charge_e": -0.25, "segregation_energy_eV": -0.2}}], "lowest_form": {"segregation_energy_eV": {"r²SCAN": -0.57, "PBEsol": -0.51, "RPBE": -0.46}, "agreement": "The methods agree on the sign. In r²SCAN, PBEsol and RPBE the boundary binds the guest. They span 0.11 eV, or 19% of the largest."}, "cohesion": {"method": "The cell is parted at the weakest cut that was found for the clean boundary (others may be as weak) by 13 Å of vacuum, with a dipole correction, and relaxed. The change in the work of separation is the guest's energy on the faces less that in its lowest form at the boundary (Rice and Wang's measure), so a positive one strengthens it and a negative one embrittles it. This is ideal brittle parting, with no plasticity, and it matters only as far as the guest gathers there. r²SCAN relaxed 3 of the potential's forms on the faces.", "lab_check": "Too few measurements could be compared to pass or fail our changes to cohesion in conducting compounds. r²SCAN had the right sign for 0 of 2 guests that mechanical tests find to strengthen NiAl's boundaries, or for 2 of 2 with the guest left where the cut finds it. No other compound was checked.", "with_the_guest_in_its_lowest_form_on_or_just_under_either_face": {"form": "in place of Si, in the outermost plane of a face that ends in Si and Ti", "r²SCAN": {"site_without_the_guest": {"neighbours": "4 Si at a mean 2.57 Å and 3 Ti at a mean 2.70 Å"}, "guest_to_neighbours_A": {"Si": [2.55, 2.61, 2.64, 2.72], "Ti": [2.7, 2.78, 2.94]}, "largest_move_of_the_host_A": 0.15, "guest_Bader_charge_e": 0.0, "change_in_work_function_eV": -0.05, "segregation_energy_eV": -0.92}, "change_in_work_of_separation_eV_per_guest": {"r²SCAN": -0.36, "PBEsol": -0.43, "RPBE": -0.46}, "at_this_coverage": {"r²SCAN": {"J_m2": -0.08, "percent_of_the_clean_work": -2.6}}, "agreement": "The methods agree on the sign. In r²SCAN, PBEsol and RPBE it lowers the work of separation of the boundary. They span 0.10 eV, or 22% of the largest."}, "with_the_guest_left_where_that_cut_finds_it": {"form": "in place of Si, 0.3 Å beyond the outermost plane of a face that ends in Si and Ti", "r²SCAN": {"site_without_the_guest": {"neighbours": "4 Ti at a mean 2.64 Å and 5 Si at a mean 2.84 Å"}, "guest_off_that_site_A": 0.31, "guest_to_neighbours_A": {"Ti": [2.62, 2.71, 2.81, 2.96], "Si": [2.63, 2.69, 2.99, 3.11]}, "largest_move_of_the_host_A": 0.09, "guest_Bader_charge_e": -0.3, "change_in_work_function_eV": 0.05, "segregation_energy_eV": -0.47}, "change_in_work_of_separation_eV_per_guest": {"r²SCAN": 0.1, "PBEsol": 0.03, "RPBE": -0.07}, "at_this_coverage": {"r²SCAN": {"J_m2": 0.02, "percent_of_the_clean_work": 0.7}}, "agreement": "The methods disagree on the sign. In RPBE it lowers the work of this parting, which isn't the easiest. In r²SCAN it raises the work of this parting, which isn't the easiest. In PBEsol the value is within 0.05 eV of zero. They span 0.17 eV, or 170% of the largest."}}, "structure": {"about": "The lowest form at the boundary, relaxed in r²SCAN, in Å, from the guest outwards. The boundary is normal to z.", "cell": [[6.264, 7.484, 0.0], [-3.506, 7.484, 0.0], [0.0, 0.0, 27.433]], "atoms": "Zn 0.00 0.00 0.00; Si 1.25 2.12 -0.28; Ti -2.50 -0.36 -0.26; Ti 2.52 -0.35 -0.26; Si -1.21 0.94 -2.09; Ti -0.10 0.77 2.48; Ti -0.03 -1.58 -2.12; Si -1.34 -1.44 1.97; Ti -1.21 2.54 0.19; Si 1.16 -2.57 0.06; Si 1.24 0.60 -2.55; Si 1.06 -1.61 2.35; Si -1.30 -2.76 -0.23; Si 2.31 1.23 1.93; Si -2.57 1.23 1.94; Ti 0.08 3.08 -2.65; Si 2.43 -1.91 -2.67; Si -2.47 -1.91 -2.67; Ti 1.22 3.63 1.95; Ti -0.16 -3.85 1.93; Si 3.55 -1.47 1.98; Si -1.22 3.23 2.64; Si 3.67 0.97 -2.14; Ti 3.70 2.53 0.18; Si -1.19 -0.50 -4.31; Si -3.64 0.60 -2.62; Si 1.15 -4.01 -2.07; Si 0.08 4.68 -0.23; Si 2.53 3.48 -2.05; Ti 2.38 -0.38 4.14; Si -3.83 -1.64 2.40; Ti -2.51 -0.37 4.14; Si -0.06 -0.76 4.80; Si 1.18 2.10 4.26; Ti 1.26 -0.90 -4.92; Si -1.33 -2.83 4.17; Si 0.08 1.56 -4.97; Si -1.26 1.77 4.74; Ti -1.29 -4.38 -2.66; Si -0.12 -5.30 -0.34; Ti -2.36 1.96 -4.36; Si -0.02 -3.05 -4.41; Ti 2.52 1.96 -4.34; Si 2.54 4.87 0.08; Si -2.58 -4.27 2.63; Si 3.70 -0.51 -4.32; Ti 1.10 -3.25 4.74; Ti -3.63 -0.90 -4.93; Si 3.63 1.76 4.74; Si 0.05 4.65 4.19; Si 1.35 4.45 -4.38; Ti 1.35 5.95 -2.04; Si -2.47 -3.38 -4.90; Si -1.09 4.10 -4.90; Si 1.20 0.60 6.48; Ti 2.48 4.23 4.74; Si -0.20 -5.38 4.24; Ti -1.20 -2.03 -6.66; Si -2.35 0.44 -6.68; Si 2.53 0.44 -6.68; Ti -1.24 0.21 7.05; Si 0.10 0.11 -7.18; Si 2.35 -1.92 6.53; Ti 0.02 3.08 6.51; Si -2.53 -1.92 6.52; Ti -1.48 -6.75 2.46; Si -0.08 -2.26 7.02; Si 1.36 2.97 -6.62; Si -3.69 0.60 6.48; Si -1.36 -7.36 -0.04; Si 1.25 -2.42 -7.23; Ti -1.08 2.59 -7.20; Si -1.30 -5.91 -4.98; Ti 3.64 0.21 7.05; Si -2.42 2.69 7.08; Si 2.46 2.69 7.08; Ti -1.36 -4.41 6.50; Si -0.02 -4.51 -6.63; Si 1.32 6.72 4.80; Si -3.64 -2.42 -7.23; Ti 0.18 5.45 -6.65; Si -4.79 0.11 -7.18; Si 1.29 5.22 7.02; Ti 1.18 -0.92 8.79; Si 0.02 1.55 8.82; Ti -2.46 -4.90 -7.21; Ti 1.36 1.45 -8.96; Si -2.36 -1.04 -8.90; Si 2.52 -1.04 -8.90; Si -1.26 -1.32 9.38; Ti -3.71 -0.92 8.78; Si -1.09 1.03 -9.53; Ti 0.08 -1.43 -9.57; Si -2.42 1.21 9.31; Si -2.53 -3.39 8.73; Si 2.46 1.20 9.31; Si -1.15 4.09 8.73; Si -1.17 -3.58 -8.96; Ti -3.53 1.45 -8.96; Si 0.21 3.91 -8.96; Ti -0.08 -3.79 9.35; Ti 1.30 3.69 9.35; Si 3.62 -1.32 9.38; Si 3.79 1.03 -9.53; Si 1.29 -3.90 -9.46; Si 2.66 3.58 -9.47; Si -1.36 -5.93 8.81; Si 0.00 0.07 11.05; Si 0.16 2.48 -11.07; Si 1.43 -0.14 -11.27; Ti -1.16 2.55 11.05; Si 1.20 -2.44 11.08; Ti 1.46 6.05 -9.57; Ti -2.30 -2.53 -11.23; Si -3.46 -0.14 -11.27; Si -1.06 -0.34 -11.75; Ti 2.59 -2.53 -11.23; Si 1.28 2.16 11.64; Ti -2.43 -0.31 11.67; Si -3.69 -2.44 11.08; Ti 2.45 -0.31 11.67; Si -1.23 -2.80 11.57; Ti -2.26 2.05 -11.78; Si 0.18 -3.04 -11.79; Si -1.21 -5.00 -11.07; Ti 2.62 2.05 -11.78; Ti -2.53 -4.93 11.04; Si 3.82 -0.34 -11.75; Si 0.15 4.68 11.57; Si 1.56 4.44 -11.79; Si -0.09 -5.32 11.64; Si -1.37 -7.41 11.05; Ti -0.05 -1.49 13.43; Si -1.15 0.97 13.48; Si 1.26 0.77 -13.62; Ti 0.12 3.15 -13.54; Si 1.17 -4.02 13.35; Si 3.73 0.97 13.48; Si 2.55 3.46 13.35; Si 2.38 -1.96 13.70; Si -2.50 -1.96 13.70; Si -3.63 0.77 -13.62; Ti -1.26 -4.34 -13.54; Ti 1.33 6.00 13.43"}, "run_times": ["relaxations with the learned potential PET-MAD, which propose the guest's sites, 3 runs (96 to 144 atoms): 63 to 183 s each on 16 vCPUs (AMD EPYC, Intel Xeon).", "r²SCAN relaxation, 17 runs (96 to 144 atoms): 70 to 295 s each on 8 vCPUs (AMD EPYC, AMD EPYC 9755).", "r²SCAN single point, with a search for lower electronic states, in the DFT code, 2 runs (96 atoms): 284 s each on 8 vCPUs (AMD EPYC).", "PBEsol stresses of the perfect crystal, for its lattice, in the DFT code (6 atoms): 76 s on 16 vCPUs (AMD EPYC).", "PBEsol single point, with a search for lower electronic states, in the DFT code, 2 runs (96 atoms): 122 to 220 s each on 8 vCPUs (AMD EPYC).", "RPBE stresses of the perfect crystal, for its lattice, in the DFT code (6 atoms): 59 s on 16 vCPUs (AMD EPYC).", "RPBE single point, with a search for lower electronic states, in the DFT code, 2 runs (96 atoms): 164 to 185 s each on 8 vCPUs (AMD EPYC, Intel Xeon).", "r²SCAN single point, with a search for lower electronic states, in the DFT code, 2 runs (144 atoms): 28 to 53 s each on one H200.", "r²SCAN single point, with a search for lower electronic states, in the DFT code, 9 runs (144 atoms): 297 to 715 s each on 16 vCPUs (AMD EPYC, Intel Xeon, Intel Xeon 6975P-C).", "PBEsol single point, with a search for lower electronic states, in the DFT code (144 atoms): 299 s on 16 vCPUs (Intel Xeon).", "PBEsol single point, with a search for lower electronic states, in the DFT code (144 atoms): 16 s on one H200.", "RPBE single point, with a search for lower electronic states, in the DFT code (144 atoms): 253 s on 16 vCPUs (AMD EPYC).", "RPBE single point, with a search for lower electronic states, in the DFT code, 2 runs (144 atoms): 17 to 21 s each on one H200.", "PBEsol single point, with a search for lower electronic states, in the DFT code, 3 runs (144 atoms): 22 to 27 s each on one H100.", "RPBE single point, with a search for lower electronic states, in the DFT code, 2 runs (144 atoms): 27 to 36 s each on one H100."]}